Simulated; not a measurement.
{"formula": "Hg3TeO6", "space_group": "Ia-3", "property": "refractive index and optical absorption", "method": {"name": "r²SCAN by independent particles, moved to HSE06's gap, without excitons, local fields, phonons or spin–orbit coupling", "program": "dft", "known_error": "In our tests on 54 crystals with direct gaps over 1.2 eV, it missed the refractive index measured below the gap by 3% on average, while Abbe numbers were about a quarter too high, and absorption near the edge was often only half the measured."}, "notes": ["If p, d or f levels of Hg and Te form a band edge, spin–orbit coupling mixes them, which can brighten a weak or forbidden transition, though not one that parity forbids.", "The onsets share the error of HSE06's gap. In our tests on 150 semiconductors to which it gave 1 to 4 eV, HSE06 missed the measured gap by 0.3 eV on average, and was up to about 1 eV too narrow in ionic ones.", "The remaining notes are on the crystal's structure and ground state.", "The gap in r²SCAN is typically 20 to 30% too narrow, by our tests."], "caution": "Some of these results are doubtful; see the notes after them.", "values": {"refractive_index_at_long_wavelengths": 2.06, "electronic_permittivity": 4.26, "refractive_index_at_589_nm": 2.13, "abbe_number": null, "onset_of_direct_absorption_at_1_per_μm_eV": 3.42, "onset_above_band_gap_eV": 0.87, "onset_of_direct_absorption_at_10_per_μm_eV": 4.33, "direct_absorption_at_589_nm_per_μm": 0, "efficiency_of_an_ideal_solar_cell_0.5_μm_thick_by_direct_absorption_percent": 1.8}, "structure": {"cell": {"a": 13.583}, "sites": [["Hg", "48e", 0.0448, 0.1255, 0.7031], ["Te", "8a", 0, 0, 0], ["Te", "8b", 0.25, 0.25, 0.25], ["O", "48e", 0.0029, 0.004, 0.357], ["O", "48e", 0.1068, 0.2469, 0.2538]], "relaxed_in": "r²SCAN", "starting_structure": "a measured one from the Crystallography Open Database"}, "ground_state": {"method": "r²SCAN", "program": "dft", "energy_above_hull_meV_per_atom": 0, "magnetic_order": "none"}, "notes_on_the_results": {"notes": ["Every transition is moved up by 0.94 eV, which makes the least direct gap 2.56 eV, as in HSE06. That is also its band gap.", "The transition across r²SCAN's least direct gap, at Γ, is forbidden or nearly so: its Kane energy 2|p|²/m is under 0.01 eV. The first transition at that point whose mean Kane energy is 1 eV or more lies 2.09 eV higher.", "Direct absorption that is under 1 per μm, but can still matter in a thick piece, begins at the least direct gap of 2.56 eV.", "Up to 10 eV, the mean ε₂, smoothed by 0.1 eV, has peaks of 4.2 at 6.5 eV and 4.5 at 8.1 eV.", "The index rises by 0.0562 from 656 to 486 nm, for an Abbe number of 20.1, which doesn't count, since the crystal absorbs at or near those wavelengths.", "Sunlight (AM1.5G) offers 5.5 mA/cm² above the band gap of 2.56 eV, of which a film 500 nm thick on a mirror, with no reflection at its front, absorbs 0.9. With only the radiative loss of a perfect absorber with that gap, a film's efficiency would be 1.8%.", "The remaining notes are on the crystal's structure and ground state.", "Learned potentials relaxed some other structures of this formula and put them higher, and DFT didn't calculate them, so one may still be lower."]}, "run_times": {"this_property": ["HSE06 single point (80 atoms, 2×2×2 k-mesh): 55 s on 32 vCPUs (Intel Xeon).", "r²SCAN single point with independent-particle optics (80 atoms, 3×3×3 k-mesh, 704 bands, k·p interpolation between the k-points): 2.5 min on 16 vCPUs (Intel Xeon).", "r²SCAN single point with independent-particle optics (80 atoms, 3×3×3 k-mesh, 1 k-point for the optics, 116 empty bands): 55 s on 16 vCPUs (Intel Xeon).", "Together these used 84 vCPU-minutes."]}}